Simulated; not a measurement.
{"material": "amorphous Ge₃₈Te₆₂", "nominal_atomic_percent": {"Ge": 38.0, "Te": 62.0}, "how_its_cells_were_made": "A learned potential (a NEP) cooled 6 melts of about 100 atoms (starting temperature 1200 K) at 0.7 to 2.1 K/ps, under 0.3 GPa, and another, PET-MAD, annealed them. VASP, in r²SCAN+rVV10 without spin, then relaxed each glass's atoms and volume at 0 K. The melts were cooled under a load, which was chosen to bring six trial glasses near their measured densities. So fast a quench leaves more disorder than a real glass has, and the composition may really crystallise or unmix.", "cell": "Number 4 of 4. One cell's values scatter about the glass's.", "atoms_in_the_cell": {"Ge": 38, "Te": 62}, "structure": {"method": "A learned potential's quench, last relaxed in r²SCAN+rVV10 by our DFT code.", "cubic_cell_side_angstrom": 14.722, "positions_angstrom": {"Ge": [[6.8, 8.52, 12.05], [0.4, 8.72, 12.09], [10.38, 5.54, 13.37], [3.72, 8.38, 14.28], [5.79, 1.17, 8.83], [9.09, 10.11, 7.27], [14.37, 13.96, 3.95], [0.49, 12.0, 9.2], [12.42, 7.78, 2.86], [3.62, 3.77, 6.55], [12.25, 4.0, 7.58], [14.02, 5.12, 10.96], [8.53, 6.66, 4.56], [9.03, 4.16, 4.24], [2.24, 8.85, 6.74], [0.32, 5.28, 14.5], [5.83, 5.0, 6.55], [5.25, 5.0, 12.62], [12.03, 11.54, 2.32], [4.5, 12.75, 14.45], [4.78, 11.61, 10.94], [2.66, 6.65, 10.18], [10.58, 0.19, 2.46], [5.31, 0.44, 4.91], [10.79, 6.99, 7.93], [1.53, 6.15, 3.31], [8.02, 12.57, 9.85], [2.26, 1.81, 3.1], [9.95, 8.68, 0.21], [2.94, 14.55, 1.6], [13.09, 0.58, 0.97], [9.45, 1.98, 0.99], [2.05, 14.71, 11.73], [8.78, 9.12, 3.85], [14.23, 0.75, 7.45], [10.61, 1.57, 12.43], [5.28, 8.43, 5.5], [11.38, 13.11, 8.85]], "Te": [[4.31, 7.38, 7.81], [5.18, 1.33, 1.75], [3.14, 9.29, 4.35], [2.99, 4.11, 2.12], [13.0, 6.59, 13.1], [4.07, 1.4, 12.46], [7.99, 2.6, 8.57], [14.4, 8.64, 6.39], [7.35, 2.69, 5.8], [6.88, 10.47, 5.06], [6.52, 13.59, 1.8], [1.28, 5.0, 6.29], [10.87, 9.85, 5.15], [11.97, 5.9, 5.83], [5.92, 6.24, 4.06], [5.57, 13.83, 7.26], [6.49, 11.61, 13.03], [14.37, 1.85, 3.59], [3.9, 13.02, 3.77], [14.07, 11.16, 11.37], [2.68, 10.85, 8.38], [13.82, 5.43, 2.34], [9.56, 8.55, 12.38], [14.48, 9.39, 3.73], [11.47, 1.71, 6.51], [12.1, 14.13, 13.41], [7.71, 3.6, 2.07], [11.48, 3.19, 14.52], [8.26, 7.08, 7.17], [1.49, 12.8, 5.39], [1.9, 4.81, 11.96], [13.31, 12.04, 7.36], [3.8, 2.93, 9.11], [14.56, 1.38, 12.1], [5.92, 6.98, 14.52], [8.41, 14.1, 3.83], [1.75, 14.36, 9.11], [0.07, 7.45, 9.69], [2.89, 1.43, 5.65], [6.1, 14.38, 11.01], [11.03, 5.01, 9.66], [1.5, 7.56, 0.76], [12.5, 9.37, 0.57], [11.89, 13.52, 4.63], [9.17, 13.12, 7.45], [2.27, 12.44, 12.98], [6.66, 6.12, 10.54], [0.48, 1.9, 0.01], [0.05, 3.39, 8.37], [11.36, 2.99, 3.92], [10.33, 12.91, 0.53], [11.19, 9.25, 9.04], [8.18, 1.12, 13.62], [6.78, 10.24, 9.45], [12.3, 0.83, 9.39], [14.35, 12.88, 1.53], [7.69, 3.83, 12.11], [9.94, 6.32, 1.24], [10.39, 12.01, 11.0], [3.27, 8.94, 11.69], [3.73, 10.53, 1.04], [8.18, 10.08, 1.52]]}}, "density": {"method": "The volume that VASP's r²SCAN+rVV10 gave after the learned potential's quench.", "known_error": "It was about 4% under the measured density in 32 chalcogenide glasses and films.", "g_per_cm3": 5.55}, "thermal_conductivity": {"method": "Calculated by the harmonic theory of Allen and Feldman, in r²SCAN+rVV10 without spin, by our plane-wave PAW DFT code. That relaxed the cell's atoms again at its volume, to 0.003 eV/Å, and found its force constants by perturbation theory, at 300 eV and Γ. They were interpolated to 4×4×4 wavevectors. The long-ranged forces of the Born charges are left out in this cell, where the filled and empty levels at that k-point, which may be a defect's, lie within 0.5 eV, and the levels there are smeared by 0.05 eV. A mode's diffusivity sums its couplings to the others by the heat flux, and we gave that sum's delta function a Gaussian's standard deviation of 0.29 meV, which is four spacings of the lower half of the modes. The modes have Bose–Einstein statistics, and the structure is frozen at every temperature. Anharmonicity, the long free paths of sound waves, any electrons' heat and a film's interfaces are left out.", "known_error": "It usually reads low, and it failed its check on changes. For about 35 chalcogenide glasses and films at room temperature, it gave a median of about 0.75 of the measured value, and 0.6 to 1.15 for eight in ten. Most bulk selenides read about 0.7, as did Ge₂Sb₂Te₅, the best-measured film, while one laboratory's films and two Te-rich glasses mostly read high. It followed the changes among bulk Ge–Ga–Se glasses, but among like tellurides it did worse than assuming none. Other temperatures are unchecked, and many such glasses soften or crystallise below 600 K.", "at_300_k_w_per_m_k": 0.152, "along_x_y_and_z_at_300_k_w_per_m_k": [0.157, 0.161, 0.138], "by_temperature_w_per_m_k": {"100 K": 0.143, "150 K": 0.148, "200 K": 0.151, "250 K": 0.152, "300 K": 0.152, "400 K": 0.153, "500 K": 0.153, "600 K": 0.153}}, "notes_on_the_results": {"remarks": ["3 of the 6 melts showed Bragg peaks at first, and ended amorphous only when cooled again, faster.", "2 of the 6 melts ended with crystallites or stacked layers, and are left out."]}, "run_times": ["r²SCAN+rVV10 relaxation, perturbation theory and Allen–Feldman sums in our DFT code (100 atoms): 1,176 s on 16 vCPUs (AMD EPYC)."]}